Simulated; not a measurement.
{"formula": "CaZnMn3Si5O15", "space_group": "P-1", "property": "band gap and magnetic moments under pressure", "method": {"name": "r²SCAN+U (U = 1.7 eV on Mn), from cells of slightly less and more volume with the shape and atoms relaxed, at 0 K", "program": "dft", "known_error": "In our tests of r²SCAN on nine mostly stiff crystals without moments, the gap's dE/d ln V was on average 1.0 eV from the measured one and its dE/dP 7 meV per GPa, though a soft crystal's error per GPa can be many times that, and those tests say nothing of a magnet's slopes."}, "notes": ["The remaining notes are on the crystal's structure and ground state.", "In our tests on oxides of divalent Mn or Ni, the gap in r²SCAN with a U was mostly too narrow, by up to 1.8 eV.", "r²SCAN+U can choose the wrong magnetic order, or give one to a crystal that really has none."], "caution": "Some of these results are doubtful; see the notes after them.", "structure": {"cell": {"a": 6.716, "b": 7.714, "c": 11.72, "alpha": 105.28, "beta": 92.03, "gamma": 93.36}, "sites": [["Ca", "2i", 0.1294, 0.0451, 0.1959], ["Zn", "2i", 0.3118, 0.3156, 0.4814], ["Mn", "2i", 0.3147, 0.4924, 0.7725], ["Mn", "2i", 0.3733, 0.6827, 0.0573], ["Mn", "2i", 0.4629, 0.8832, 0.3549], ["Si", "2i", 0.0013, 0.2248, 0.6215], ["Si", "2i", 0.1399, 0.269, 0.9726], ["Si", "2i", 0.2068, 0.4592, 0.2437], ["Si", "2i", 0.2597, 0.7415, 0.5892], ["Si", "2i", 0.3502, 0.9262, 0.8465], ["O", "2i", 0.0106, 0.5761, 0.2801], ["O", "2i", 0.0597, 0.7347, 0.5057], ["O", "2i", 0.0788, 0.7422, 0.0857], ["O", "2i", 0.1345, 0.3139, 0.1171], ["O", "2i", 0.1516, 0.9241, 0.3528], ["O", "2i", 0.2019, 0.055, 0.9363], ["O", "2i", 0.2055, 0.8604, 0.7224], ["O", "2i", 0.2392, 0.2023, 0.6221], ["O", "2i", 0.2433, 0.3254, 0.3247], ["O", "2i", 0.3101, 0.3996, 0.9368], ["O", "2i", 0.3184, 0.5477, 0.6001], ["O", "2i", 0.3911, 0.5985, 0.2346], ["O", "2i", 0.3934, 0.7518, 0.8905], ["O", "2i", 0.4485, 0.838, 0.5398], ["O", "2i", 0.4591, 0.9545, 0.1786]], "relaxed_in": "r²SCAN+U (U = 1.7 eV on Mn)", "starting_structure": "a calculated one from the Open Quantum Materials Database"}, "values": {"gap_slope_with_pressure_meV_per_GPa": -8.7, "gap_slope_with_log_volume_eV": 0.95, "least_direct_gap_slope_with_log_volume_eV": 1.08, "log_moment_slope_with_log_volume": 0.05, "hydrostatic_bulk_modulus_GPa": 109}, "ground_state": {"method": "r²SCAN+U", "program": "dft", "energy_above_hull_meV_per_atom": 2, "band_gap_eV": 3.33, "magnetic_order": "antiferromagnetic", "kind_of_order_is_decided_in_this_method": false}, "notes_on_the_results": {"notes": ["With 2% less and more volume (steps of 0.02 in ln V), and the shape and atoms relaxed, in the same magnetic order, the pressure changes by +2.29 and −2.09 GPa, which is a bulk modulus of 109 GPa. Each 1% of volume changes a by 0.33%, b by 0.38% and c by 0.31%, and the angles too.", "The r²SCAN+U gap changes by −19 meV when squeezed and by +19 meV when stretched, so dE/d ln V is 0.95 eV and dE/dP is −8.7 meV per GPa.", "The least direct gap changes by −22 meV when squeezed and by +22 meV when stretched, so its dE/d ln V is 1.08 eV and its dE/dP is −9.9 meV per GPa.", "The integral of the spin density's size, which is 0.59 μB per atom, changes by −0.10% when squeezed and by +0.10% when stretched, so d ln m/d ln V is 0.05.", "A slope of under 1 eV in the volume is within the method's error, so even its sign is unsure.", "The remaining notes are on the crystal's structure and ground state.", "The magnetic order is undecided, since the lowest states are too close to rank with confidence.", "The gap depends on the order: in r²SCAN+U and on the same k-points, another state, with a net moment of 5.0 μB per formula unit, has a gap that is 0.08 eV narrower."]}, "run_times": {"this_property": ["r²SCAN+U relaxation in a fixed cell, 9 runs (50 atoms, 72 k-points, spin-polarised): from 3.2 min (6 steps) to 13 min (4 steps) on 16 vCPUs, summing to 72 min.", "r²SCAN+U single point with band energies, 3 runs (50 atoms, 72 k-points, bands at 50 k-points, spin-polarised): 3.3 to 5.6 min each on 16 vCPUs (Intel Xeon), summing to 12 min.", "Together these used 23 vCPU-hours."]}}